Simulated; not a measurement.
{"formula": "TlSc(SO4)2", "space_group": "P-3m1", "property": "elastic stiffness", "method": {"name": "r²SCAN, from the stresses under small strains with the atoms relaxed, at 0 K", "program": "dft", "known_error": "In our tests of r²SCAN on semiconductors and insulators without moments, the bulk modulus was typically 6% from the measured one (167 crystals), and the shear modulus 4%, mostly too high (57)."}, "notes": ["The values leave out spin–orbit coupling.", "The remaining notes are on the crystal's structure and ground state.", "The gap in r²SCAN is typically 20 to 30% too narrow, by our tests."], "caution": "Some of these results are doubtful; see the notes after them.", "structure": {"cell": {"a": 5.263, "c": 7.964}, "sites": [["Tl", "1a", 0, 0, 0], ["Sc", "1b", 0, 0, 0.5], ["S", "2d", "1/3", "2/3", 0.2775], ["O", "2d", "1/3", "2/3", 0.0957], ["O", "6i", 0.1811, 0.8189, 0.3431]], "relaxed_in": "r²SCAN", "starting_structure": "a calculated one from the Materials Cloud three-dimensional crystals database, as copied in the data set Massive Atomic Diversity"}, "values": {"bulk_modulus_GPa": null, "shear_modulus_GPa": null, "young_modulus_GPa": null, "poisson_ratio": null, "elastically_stable": null, "elastic_constants_GPa": null, "density_g_per_cm3": 3.84}, "ground_state": {"method": "r²SCAN", "program": "dft", "energy_above_hull_meV_per_atom": 9, "magnetic_order": "none"}, "notes_on_the_results": {"notes": ["A strain of about 1% moves atoms by up to 0.39 Å, too far for the stresses to be taken as linear in it, so there are no reliable elastic constants. The crystal is very soft along that motion, or unstable. Atoms of the site O2, counting that element's sites in the structure's order, move furthest, one of them roughly along [01−1], under the strain ε₁ = +0.3%, ε₂ = +0.8%, ε₆ = +0.9% (x along a and y in the plane of a and b).", "A linear fit to the stresses all the same gives, in GPa, C₁₁ = 83.3, C₁₂ = 105, C₁₃ = 3.9, C₃₃ = 38.7, C₄₄ = −4.3, C₁₄ = −29.3 (atoms relaxed under strains of about 1%, x along a and y in the plane of a and b). By those the crystal would be mechanically unstable. These numbers may be far off, and don't count as results.", "The remaining notes are on the crystal's structure and ground state.", "The crystal lies 9 meV per atom above another structure of this formula, one built by analogy with a form of TlScSe₂O₈, in space group C2/m."]}, "run_times": {"this_property": ["r²SCAN relaxation in a fixed cell for the elastic constants, 4 runs (12 atoms, 144 k-points): from 19 s to 33 s (both of those: 9 steps) on 16 vCPUs (AMD EPYC), summing to 97 s."]}}